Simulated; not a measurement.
{"title": "On α-AlF₃(11-20), one Al atom takes 1 Me₂amd in exchange for the surface's halide", "sort": "ligand exchange", "process": "A model of a step in thermal atomic layer etching. Materials and reagents are varied systematically, so this pair needn't be a known or workable etch.", "surface": "α-AlF₃(11-20). The reacting atom is one of the top Al atoms, chosen for its low coordination. It starts with 5 F as neighbours, of which 1 F is terminal.", "notation": "Each energy is that of its equation's right side less the left, so it's negative where energy is released. What isn't in square brackets is a gas. Me₂amd is N,N'-dimethylacetamidinate.", "series": [{"series": "On fluorides and fluorinated surfaces, a metal atom takes 1 Me₂amd in exchange for the surface's halide", "what_changes": "the surface", "here": "α-AlF₃(11-20)"}, {"series": "On surfaces of AlF₃, a metal atom takes 1 Me₂amd in exchange for the surface's halide", "what_changes": "the face or the site", "here": "α-AlF₃(11-20)"}, {"series": "On α-AlF₃(11-20), one Al atom takes 1 of an anionic ligand in exchange for the surface's halide", "what_changes": "the ligand", "here": "Me₂amd"}, {"series": "On α-AlF₃(11-20), one Al atom takes one Me₂amd after another", "what_changes": "their number", "here": 1}], "method": {"slab": "The slab was cut from the crystal, at r²SCAN+rVV10's lattice, as a stoichiometric and nonpolar one whose ending the learned potential PET-MAD chose. Both its sides were relaxed in r²SCAN+rVV10 before its lowest atoms were held. For this record DFT relaxed all but the 20 held atoms of the slab's 128 (Al₃₂F₉₆), in a periodic cell of 11.85 by 12.49 Å at 69° (1.39 nm²) that is 30 Å high.", "dft": "Plane-wave PAW DFT in our DFT code, with a cutoff of 570 eV (around which the plane waves fade out), the Γ point alone, Gaussian smearing of 0.02 eV and a dipole correction. Each gas is one molecule in a box, at the same cutoff. Structures were converged on r²SCAN+rVV10's own forces, to 0.03 eV/Å unless a doubt says otherwise, by our optimiser, in which a learned potential only chooses the next point. Each energy is then a single point with a search for lower electronic states, magnetic ones included. The values in HSE06-D3(BJ), rev-vdW-DF2, RPBE and ωB97M-V are such single points on r²SCAN+rVV10's structures, and not those methods' own minima or saddles. RPBE has no dispersion term, so can put a state that dispersion binds, as it does a large adsorbed molecule, far too high.", "search": "Each changed surface was searched with the potential PET-MAD-S 1.6, learned from r²SCAN without spin, with D3(BJ) added, in 144 to 480 relaxations from random starts, short hot dynamics, ligands placed anew and hops of anions. Only forms in which every ligand is whole and bonded to the reacting atom, and no other metal atom has moved by over 1.6 Å, were counted. Those counts include a deeper search, from new starts and with more moves of anions, for the surface without its Al atom and 3 F. The vacancy was also searched without the limit on moves. Molecules' shapes and spins were searched with the learned potential OrbMol-v2. DFT relaxed the lowest one or few of each, and its own lowest is given. A lower form may exist.", "crystal": "The bulk crystal is AlF₃ in the space group R-3c, relaxed in r²SCAN+rVV10, with a 5×5×5 mesh of k-points."}, "known_errors": ["This sort missed our check against the temperatures at which chlorosilanes and TiCl₄ begin to etch fluoride powders, which tests only an order. Over 17 cases, the energy of an atom's whole removal from one flat face in r²SCAN+rVV10 put 28 of 38 like pairs (74%) in the measured order, where the mark was 75% and chance gives 50%. Those cases rest on seven slabs, and no other ligand or sort of surface was tested.", "A search with twice the effort and another seed led DFT to a form of one of the changed surfaces over 0.1 eV lower in 11 of 46 repeated cases (by up to 1.33 eV). Those repeats were made without any deeper search. On halides, slabs with 1.5 to 2.1 times the atoms changed 12 cases' energies by 0.076 eV on average (2.1% of their mean size), and by at most 0.22. VASP, on the same structures and where it found the same total moments, changed 26 cases' energies by 0.035 eV on average (1.3% of their mean size), and by at most 0.18. A finer k-mesh changed 24 cases' energies by 0.007 eV on average (0.2% of their mean size), and by at most 0.08.", "With two or more ligands on the atom, one search alone can miss a far lower form. ", "Molecules and crystals passed our check of the changes between like cases, against measured or tabulated enthalpies, which include the vibrations that these energies lack. r²SCAN+rVV10's mean errors, with their shares of the enthalpies' mean size, were 0.17 eV (5%) for 19 sublimations of halides, 0.10 eV (9%) for 13 gaseous dimers and adducts, 0.31 eV (33%) for 9 gas reactions that each exchange two to four F for Cl (half of it from InF₃ alone) and 0.33 eV (35%) for 4 reactions that form gaseous acetylacetonates. In the first two groups its values mostly lie above the enthalpies. On r²SCAN+rVV10's structures the four shares were 4, 8, 50 and 52% in HSE06-D3(BJ); 11, 10, 39 and 46% in rev-vdW-DF2; 43, 42, 41 and 53% in RPBE; 4, 5, 35 and 24% in ωB97M-V.", "Energies are electronic ones, extrapolated to no smearing, with no zero-point, thermal or entropy terms and no spin–orbit coupling. They hold for this slab and coverage, and the slab's size wasn't varied for this case.", "These are differences between minima. No barrier was calculated, nor any decomposition of the ligands, and each gas is the one written molecule, though some would condense or form larger ones."], "values": [{"quantity": "energy to take up the last ligand from its acid", "definition": "[the starting surface] + H(Me₂amd) → [the surface with 1 Me₂amd on its Al atom and 1 F fewer] + HF", "eV": {"r²SCAN+rVV10": -0.91, "HSE06-D3(BJ)": -0.9, "rev-vdW-DF2": -0.78, "RPBE": 0.09, "ωB97M-V": -0.96}, "agreement": "The 4 methods with dispersion agree on the sign, and span 0.18 eV, or 20% of r²SCAN+rVV10's value. RPBE, without dispersion, has the opposite sign to r²SCAN+rVV10."}, {"quantity": "energy for the atom to leave with its ligands", "definition": "[the surface with 1 Me₂amd on its Al atom and 1 F fewer] → [the surface without its Al atom and 3 F] + AlF₂(Me₂amd)", "eV": {"r²SCAN+rVV10": 4.78, "HSE06-D3(BJ)": 4.33, "rev-vdW-DF2": 3.95, "RPBE": 1.89, "ωB97M-V": 4.62}, "agreement": "The 4 methods with dispersion agree on the sign, and span 0.83 eV, or 17% of r²SCAN+rVV10's value. RPBE, without dispersion, has the same sign as r²SCAN+rVV10."}, {"quantity": "energy for the atom to leave as its plain halide", "definition": "[the starting surface] → [the surface without its Al atom and 3 F] + AlF₃", "eV": {"r²SCAN+rVV10": 4.28, "HSE06-D3(BJ)": 3.91, "rev-vdW-DF2": 3.52, "RPBE": 2.24, "ωB97M-V": 4.06}, "agreement": "The 4 methods with dispersion agree on the sign, and span 0.76 eV, or 18% of r²SCAN+rVV10's value. RPBE, without dispersion, has the same sign as r²SCAN+rVV10."}, {"quantity": "energy of the whole removal from this site", "definition": "[the starting surface] + H(Me₂amd) → [the surface without its Al atom and 3 F] + AlF₂(Me₂amd) + HF", "eV": {"r²SCAN+rVV10": 3.87, "HSE06-D3(BJ)": 3.43, "rev-vdW-DF2": 3.16, "RPBE": 1.98, "ωB97M-V": 3.66}, "agreement": "The 4 methods with dispersion agree on the sign, and span 0.71 eV, or 18% of r²SCAN+rVV10's value. RPBE, without dispersion, has the same sign as r²SCAN+rVV10."}, {"quantity": "energy of the vacancy's healing", "definition": "[the surface without its Al atom and 3 F] → [the surface without its Al atom and 3 F, with its other metal atoms free to change sites]", "eV": {"HSE06-D3(BJ)": -0.85, "rev-vdW-DF2": -0.84, "RPBE": -0.67, "ωB97M-V": -0.92}}, {"quantity": "energy of the whole removal from the bulk crystal", "definition": "[one Al atom's share of the bulk crystal] + H(Me₂amd) → AlF₂(Me₂amd) + HF", "eV": {"r²SCAN+rVV10": 3.02, "HSE06-D3(BJ)": 2.66, "rev-vdW-DF2": 2.47, "RPBE": 1.56, "ωB97M-V": 2.86}, "agreement": "The 4 methods with dispersion agree on the sign, and span 0.55 eV, or 18% of r²SCAN+rVV10's value. RPBE, without dispersion, has the same sign as r²SCAN+rVV10."}], "notes": ["The energies of leaving and removal are to the vacancy at the atom's own site. Adding the energy of healing gives them once its neighbours have moved."], "states": {"about": "All of these are r²SCAN+rVV10's, unless a key names another method. An atom's number is its place in the cell, and a bonded neighbour is any atom within about 1.3 times the sum of the covalent radii. A slab's gap and edges are those of the whole thin slab at its k-points, surface states and underside included, so they aren't the material's own. Where a molecule has no bound empty level, its LUMO is a state of its box. The dipole is the whole cell's, and is positive where its positive end is on top. Numbers differ from state to state. Positions are those of the reacting atom, its ligands and their bonded neighbours, or of the atoms around a vacancy, with the vacuum along +z.", "each": [{"state": "the starting surface", "formula": "Al₃₂F₉₆", "bonded_neighbours_Å": {"Al32": "F117 1.64, F90 1.76, F87 1.79, F86 1.81, F102 1.83"}, "bonds_that_tie_it_to_the_surface_Å": {"Al32": [1.76, 1.79, 1.81, 1.83]}, "bader_charges_e": {"Al32": 2.65}, "gap_eV": {"r²SCAN+rVV10": 7.12, "HSE06-D3(BJ)": 8.54}, "band_edges_from_the_vacuum_eV": {"r²SCAN+rVV10": {"highest_filled": -10.54, "lowest_empty": -3.43}, "HSE06-D3(BJ)": {"highest_filled": -11.74, "lowest_empty": -3.2}}, "dipole_e_Å": 0.0, "positions_Å": "Al32 2.21 5.83 14.37; F86 1.20 7.26 14.83; F87 0.74 5.15 13.60; F90 2.78 6.72 12.96; F102 3.07 4.34 13.75; F117 3.17 5.92 15.69"}, {"state": "the surface with 1 Me₂amd on its Al atom and 1 F fewer", "formula": "Al₃₂C₄H₉N₂F₉₅", "other_starts_relaxed_by_dft_lie_higher_by_eV": [0.0, 0.11, 0.18], "bonded_neighbours_Å": {"Al32": "F101 1.77, F86 1.77, F89 1.78, F116 1.82, N132 1.84"}, "bonds_that_tie_it_to_the_surface_Å": {"Al32": [1.77, 1.77, 1.78, 1.82]}, "ligands'_bonds_to_metal_atoms_Å": ["Me₂amd: N128–Al24 1.94, N132–Al32 1.84"], "rise_from_its_starting_place_Å": 0.03, "bader_charges_e": {"Al32": 2.62, "N128": -1.43, "N132": -1.48, "sum over the ligands": -0.75}, "gap_eV": {"r²SCAN+rVV10": 4.48, "HSE06-D3(BJ)": 5.35}, "band_edges_from_the_vacuum_eV": {"r²SCAN+rVV10": {"highest_filled": -6.49, "lowest_empty": -2.01}, "HSE06-D3(BJ)": {"highest_filled": -7.11, "lowest_empty": -1.76}}, "dipole_e_Å": 1.12, "positions_Å": "Al24 3.81 2.89 14.49; Al32 2.15 5.73 14.39; F86 0.68 5.15 13.60; F89 2.82 6.71 13.07; F101 3.07 4.39 13.70; F116 1.26 7.26 14.81; N128 4.49 3.94 15.97; C129 5.73 3.42 16.56; C130 3.83 4.87 16.62; C131 4.37 5.38 17.93; N132 2.68 5.43 16.14; C133 1.75 5.98 17.15; H134 6.33 2.97 15.78; H135 5.50 2.64 17.29; H136 6.33 4.19 17.03; H137 4.44 4.57 18.66; H138 3.78 6.18 18.34; H139 5.38 5.75 17.76; H140 0.74 5.95 16.76; H141 1.76 5.36 18.05; H142 1.97 7.02 17.42"}, {"state": "H(Me₂amd)", "formula": "C₄H₁₀N₂", "other_starts_relaxed_by_dft_lie_higher_by_eV": [0.05], "bonded_neighbours_Å": {"H1": "N2 1.00"}, "bader_charges_e": {"H1": 0.39, "N6": -1.24}}, {"state": "HF", "formula": "HF", "bonded_neighbours_Å": {"H1": "F2 0.92"}, "bader_charges_e": {"H1": 0.72, "F2": -0.72}}, {"state": "the surface without its Al atom and 3 F", "formula": "Al₃₁F₉₃", "other_starts_relaxed_by_dft_lie_higher_by_eV": [0.06, 0.1, 0.26, 0.53], "bonded_neighbours_Å": {"F113": "Al21 1.68", "F85": "Al16 1.67", "Al21": "F113 1.68, F88 1.82, F90 1.83, F87 1.83, F101 1.85, F89 1.87", "Al30": "F112 1.61, F73 1.71, F83 1.71, F108 1.75", "Al24": "F116 1.61, F106 1.71, F98 1.71, F104 1.71"}, "gap_eV": {"r²SCAN+rVV10": 6.67, "HSE06-D3(BJ)": 8.06}, "dipole_e_Å": 0.44, "positions_Å": "Al21 15.94 7.26 12.10; Al24 15.96 2.72 14.42; Al30 12.26 8.63 14.19; F85 12.39 5.20 13.55; F113 14.55 6.82 12.94"}, {"state": "AlF₂(Me₂amd)", "formula": "AlC₄H₉N₂F₂", "bonded_neighbours_Å": {"Al1": "F3 1.65, F2 1.65, N4 1.90, N8 1.90, C6 2.30"}, "bader_charges_e": {"Al1": 2.57, "F2": -0.89, "F3": -0.89, "N4": -1.47, "N8": -1.47}, "homo_lumo_gap_eV": {"r²SCAN+rVV10": 4.55, "HSE06-D3(BJ)": 5.52}, "positions_Å": "Al1 9.97 9.47 9.95; F2 11.59 9.46 9.61; F3 9.60 9.44 11.56; N4 8.90 10.60 8.87; C5 8.53 11.95 8.50; C6 8.36 9.52 8.30; C7 7.32 9.58 7.24; N8 8.88 8.41 8.82; C9 8.49 7.08 8.42; H10 9.06 12.65 9.14; H11 8.80 12.18 7.46; H12 7.46 12.13 8.63; H13 6.41 10.04 7.65; H14 7.07 8.60 6.86; H15 7.66 10.21 6.42; H16 8.72 6.88 7.36; H17 9.04 6.36 9.01; H18 7.42 6.89 8.58"}, {"state": "AlF₃", "formula": "AlF₃", "bonded_neighbours_Å": {"Al1": "F4 1.63, F3 1.63, F2 1.63"}, "bader_charges_e": {"Al1": 2.6, "F4": -0.87}}, {"state": "the surface without its Al atom and 3 F, with its other metal atoms free to change sites", "formula": "Al₃₁F₉₃", "other_starts_relaxed_by_dft_lie_higher_by_eV": [0.0, 0.1], "bonded_neighbours_Å": {"F88": "Al30 1.76, Al21 1.79", "F85": "Al16 1.80, Al30 1.84", "Al30": "F113 1.63, F88 1.76, F73 1.78, F85 1.84, F83 1.87", "F100": "Al24 1.64", "Al27": "F111 1.62, F108 1.68, F109 1.72, F107 1.72"}, "gap_eV": {"r²SCAN+rVV10": 6.77, "HSE06-D3(BJ)": 8.18}, "dipole_e_Å": 0.13}]}, "run_times": ["r²SCAN+rVV10 relaxation in our DFT code, with the learned potential PET-MAD choosing the steps, 13 runs (124 to 142 atoms): 43 to 453 s each on 16 vCPUs (AMD EPYC, Intel Xeon).", "r²SCAN+rVV10 single point in our DFT code, with a search for lower electronic states, 13 runs (124 to 142 atoms): 50 to 272 s each on 16 vCPUs (AMD EPYC, Intel Xeon, Intel Xeon 6975P-C).", "search for low forms with the learned potential PET-MAD and D3(BJ), 5 runs (124 to 142 atoms): 1,479 to 3,736 s each on 16 vCPUs (AMD EPYC, Intel Xeon).", "search for low forms with the learned potential PET-MAD and D3(BJ) (128 atoms): 2,065 s on 32 vCPUs (Intel Xeon).", "rev-vdW-DF2 single point in our DFT code, with a search for lower electronic states, 4 runs (124 to 142 atoms): 34 to 67 s each on 16 vCPUs (AMD EPYC, Intel Xeon).", "RPBE single point in our DFT code, with a search for lower electronic states, 4 runs (124 to 142 atoms): 24 to 78 s each on 16 vCPUs (AMD EPYC, Intel Xeon).", "HSE06-D3(BJ) single point in our DFT code, with a search for lower electronic states, 3 runs (124 to 128 atoms): 11 s each on one H200.", "ωB97M-V single point in our DFT code, with a search for lower electronic states, 3 runs (124 to 128 atoms): 23 to 42 s each on one H200.", "HSE06-D3(BJ) single point in our DFT code, with a search for lower electronic states (142 atoms): 21 s on one H100.", "ωB97M-V single point in our DFT code, with a search for lower electronic states (142 atoms): 35 s on one H100.", "search for a molecule's low forms with the learned potential OrbMol-v2, 4 runs (2 to 18 atoms): 16 to 80 s each on 8 vCPUs (AMD EPYC).", "r²SCAN+rVV10 relaxation of a molecule in our DFT code, with the learned potential OrbMol-v2 choosing the steps, 5 runs (2 to 18 atoms): 12 to 102 s each on 16 vCPUs (AMD EPYC, Intel Xeon).", "r²SCAN+rVV10 single point of a molecule in our DFT code, with a search for lower electronic states, 4 runs (2 to 16 atoms): 29 to 47 s each on 8 vCPUs (AMD EPYC).", "rev-vdW-DF2 single point of a molecule in our DFT code, with a search for lower electronic states, 3 runs (2 to 16 atoms): 18 to 47 s each on 8 vCPUs (AMD EPYC).", "RPBE single point of a molecule in our DFT code, with a search for lower electronic states, 3 runs (2 to 16 atoms): 9 to 29 s each on 8 vCPUs (AMD EPYC).", "HSE06-D3(BJ) single point of a molecule in our DFT code, with a search for lower electronic states, 2 runs (16 to 18 atoms): 27 to 95 s each on 16 vCPUs (AMD EPYC, Intel Xeon).", "ωB97M-V single point of a molecule in our DFT code, with a search for lower electronic states, 2 runs (16 to 18 atoms): 129 to 398 s each on 16 vCPUs (AMD EPYC, Intel Xeon).", "HSE06-D3(BJ) single point of a molecule in our DFT code, with a search for lower electronic states, 2 runs (2 to 4 atoms): 19 to 20 s each on 8 vCPUs (AMD EPYC).", "ωB97M-V single point of a molecule in our DFT code, with a search for lower electronic states, 2 runs (2 to 4 atoms): 63 to 66 s each on 8 vCPUs (AMD EPYC).", "r²SCAN+rVV10 single point of a molecule in our DFT code, with a search for lower electronic states (18 atoms): 91 s on 16 vCPUs (Intel Xeon).", "rev-vdW-DF2 single point of a molecule in our DFT code, with a search for lower electronic states (18 atoms): 38 s on 16 vCPUs (AMD EPYC).", "RPBE single point of a molecule in our DFT code, with a search for lower electronic states (18 atoms): 30 s on 16 vCPUs (Intel Xeon).", "r²SCAN+rVV10 single point of the bulk crystal in our DFT code, with a search for lower electronic states (8 atoms): 4 s on 16 vCPUs (AMD EPYC).", "rev-vdW-DF2 single point of the bulk crystal in our DFT code, with a search for lower electronic states (8 atoms): 4 s on 16 vCPUs (AMD EPYC).", "RPBE single point of the bulk crystal in our DFT code, with a search for lower electronic states (8 atoms): 3 s on 16 vCPUs (AMD EPYC).", "HSE06-D3(BJ) single point of the bulk crystal in our DFT code, with a search for lower electronic states (8 atoms): 42 s on 16 vCPUs (AMD EPYC).", "ωB97M-V single point of the bulk crystal in our DFT code, with a search for lower electronic states (8 atoms): 23 s on one H200."]}